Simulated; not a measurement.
{"material": "amorphous Ge₁₃Te₈₇", "family": "selector and phase-change alloys", "design": {"base": "Te", "second": "Ge", "second_percent": 13, "third": null, "third_percent": 0, "fourth": null, "fourth_percent": 0}, "nominal_atomic_percent": {"Ge": 13.0, "Te": 87.0}, "method": "One cell of this glass, which learned potentials quenched from the melt and DFT then relaxed. One cell's values scatter about the glass's. The melts were cooled under a load, which was chosen to bring six trial glasses near their measured densities. So fast a quench leaves more disorder than a real glass has, and the composition may really crystallise or unmix. VASP then calculated the cells in r²SCAN+rVV10 at one k-point, without spin. A cell counts as relaxed if no force is over 0.15 eV/Å. A learned potential proposes how the ions follow a strain or a field, and directions in which it slides are pinned. That can leave one cell's modulus a fifth too high. The moduli are Voigt's averages, an upper bound. Neighbours are counted within 0.4 Å of the sum of their covalent radii but not across four-membered rings, and their means are over the atoms. The mean bond length averages each kind of bond's median. The formation energy is from the elements' crystals and molecules, whose runs had their own cutoff and k-meshes, with no correction. The electrons' responses are plain r²SCAN's. The spectrum is of independent electrons on a finer mesh, with the empty bands raised by HSE06's shift. Tauc's line is fitted where α is 100,000 to 400,000 per cm. The index is at 1550 nm, from that spectrum alone. The index leaves out the defects' absorption, below the Tauc gap or under 0.25 eV in r²SCAN. A nearly gapless cell's index can be a fifth from the others'.", "check_against_measurements": {"summary": "Against measurements on chalcogenide films and glasses, this method's mean error, and its root-mean-square error in a change, were: density 3% low and 4% (32 cases, and 1 with no value); Young's modulus 14% low and 20% (32 cases); index 7% high and 11% (18 cases); dielectric constant κ 4% high and 24% (8 cases, and 2 with no value); Tauc gap 22% low and 29% (27 cases). Over amorphous materials of all sorts, they were 1% high and 2% for 50 bond lengths, and 1% high and 13% for 53 coordination numbers. Between like materials the Tauc gap did no better than predicting no change. There were too few cases to judge dielectric constant κ. No formation energy or thermal conductivity was compared.", "properties": {"density": {"bar": "met", "least_change_taken_as_resolved": "10%"}, "Young's modulus": {"bar": "missed, with an error in a change of 20%, against a bar of 13% and 44% for predicting no change", "least_change_taken_as_resolved": "22%"}, "refractive index": {"bar": "missed, with an error in a change of 11%, against a bar of 3.5% and 22% for predicting no change", "least_change_taken_as_resolved": "13%"}, "mean bond length": {"bar": "missed, with an error in a change of 2.7% among films, against a bar of 2% and 22% for predicting no change", "least_change_taken_as_resolved": "4%"}, "mean coordination number": {"bar": "missed, with an error in a change of 13% (15% among films), against a bar of 10% and 69% for predicting no change", "least_change_taken_as_resolved": "17%"}}, "failed": {"Tauc gap, between like materials": "an error in a change of 29%, against a bar of 9% and 24% for predicting no change"}}, "atoms_in_the_cell": {"Ge": 13, "Te": 87}, "density_g_per_cm3": 5.527, "youngs_modulus_gpa": 18.751, "mean_coordination": 2.36, "mean_bond_length_angstrom": 2.744, "formation_energy_ev_per_atom": 0.096, "static_dielectric_constant": 29.942, "refractive_index": 4.605, "tauc_gap_ev": 0.697, "bulk_modulus_gpa": 14.761, "shear_modulus_gpa": 7.278, "electronic_dielectric_constant": 17.55, "hse06_gap_between_levels_at_gamma_ev": 0.648, "failures": [], "structure_from_the_learned_potential": {"cubic_cell_side_angstrom": 15.144, "positions_angstrom": {"Ge": [[11.209, 7.041, 4.869], [3.07, 12.86, 3.162], [5.31, 12.983, 5.925], [0.475, 7.126, 1.606], [11.308, 13.095, 2.132], [14.757, 13.875, 6.446], [4.825, 2.651, 10.37], [11.32, 0.01, 14.363], [14.914, 12.37, 9.748], [8.616, 6.281, 6.303], [6.126, 4.231, 13.13], [8.225, 12.189, 0.487], [11.398, 12.134, 10.952]], "Te": [[6.465, 3.264, 4.676], [0.173, 1.907, 9.952], [0.554, 11.797, 12.156], [1.766, 1.037, 12.059], [14.73, 7.705, 14.319], [6.067, 13.111, 14.25], [10.389, 6.619, 12.54], [9.378, 14.648, 1.159], [12.408, 1.935, 1.049], [7.69, 12.617, 4.918], [9.349, 8.692, 5.64], [5.835, 7.767, 13.488], [12.838, 0.667, 7.335], [6.38, 12.35, 2.444], [9.038, 8.987, 10.793], [8.032, 3.036, 1.211], [5.556, 0.439, 11.475], [11.287, 7.468, 15.018], [2.717, 5.885, 1.445], [7.978, 8.139, 2.073], [12.996, 14.089, 10.205], [0.446, 13.481, 3.907], [10.588, 3.878, 0.316], [3.833, 2.348, 1.813], [0.508, 1.013, 2.937], [11.667, 10.331, 14.791], [9.637, 4.989, 4.275], [14.696, 0.768, 13.83], [2.577, 4.442, 7.623], [4.229, 10.691, 11.663], [3.445, 3.54, 4.817], [6.645, 5.592, 0.116], [10.294, 2.152, 8.404], [2.102, 7.771, 13.199], [12.761, 2.344, 11.634], [7.078, 3.577, 9.338], [12.98, 6.39, 6.774], [4.822, 6.783, 4.301], [1.624, 7.745, 9.68], [5.629, 13.701, 8.422], [0.898, 9.139, 3.222], [1.276, 14.297, 0.287], [3.578, 11.13, 5.277], [9.7, 13.131, 12.652], [5.39, 8.625, 8.31], [6.066, 5.776, 6.661], [0.214, 6.622, 5.245], [11.675, 13.958, 4.543], [6.271, 0.878, 3.142], [6.778, 1.721, 13.752], [0.792, 4.854, 9.986], [4.093, 14.98, 4.73], [12.706, 2.652, 5.365], [9.951, 2.178, 12.633], [3.487, 9.474, 15.012], [12.385, 8.135, 2.87], [12.812, 6.313, 11.166], [1.374, 3.55, 0.817], [13.713, 11.424, 6.082], [13.742, 5.594, 2.565], [10.651, 1.348, 3.926], [7.21, 5.685, 11.161], [10.403, 10.696, 2.465], [14.104, 10.202, 8.548], [0.806, 2.452, 5.277], [4.413, 6.792, 10.267], [13.108, 13.149, 0.292], [7.958, 10.739, 8.841], [10.136, 5.682, 8.412], [6.904, 11.775, 11.926], [5.81, 9.265, 3.573], [3.705, 0.395, 14.957], [2.876, 13.354, 11.799], [7.732, 9.37, 14.781], [2.241, 7.688, 6.934], [8.977, 0.419, 6.682], [11.068, 8.238, 9.047], [13.745, 4.496, 13.095], [1.508, 13.575, 8.25], [3.86, 10.888, 8.914], [12.762, 10.178, 12.0], [3.681, 4.248, 12.173], [10.319, 12.185, 8.585], [6.317, 1.095, 7.274], [9.636, 0.211, 10.666], [3.293, 1.838, 8.438], [1.351, 10.815, 1.012]]}}, "structure_relaxed_by_dft": {"cubic_cell_side_angstrom": 15.353, "positions_angstrom": {"Ge": [[11.201, 7.498, 4.663], [3.071, 12.956, 3.321], [5.447, 13.1, 6.081], [0.317, 7.25, 1.411], [11.616, 13.402, 2.418], [14.785, 13.913, 6.807], [4.983, 2.52, 10.454], [11.54, 0.051, 14.803], [15.292, 12.498, 9.958], [8.678, 6.548, 6.169], [6.397, 4.232, 13.199], [8.318, 12.323, 0.571], [11.628, 12.205, 10.95]], "Te": [[6.071, 3.236, 4.865], [0.281, 1.756, 10.201], [0.742, 12.178, 12.409], [1.887, 1.1, 12.422], [15.052, 7.688, 14.215], [6.347, 13.329, 14.353], [10.622, 6.673, 12.859], [9.561, 14.701, 1.311], [12.209, 1.981, 1.385], [7.784, 12.861, 4.914], [9.376, 9.038, 5.72], [6.138, 7.859, 13.39], [12.996, 2.023, 7.494], [6.41, 12.634, 2.482], [9.201, 8.953, 10.913], [7.857, 3.115, 1.362], [5.769, 0.402, 11.687], [11.831, 7.849, 15.096], [2.572, 5.975, 1.369], [8.118, 8.392, 1.895], [13.208, 14.084, 10.002], [0.464, 13.594, 4.236], [10.417, 3.906, 0.528], [3.649, 2.334, 1.787], [0.266, 0.903, 3.344], [12.025, 10.608, 14.589], [9.605, 5.488, 3.904], [15.218, 0.567, 14.363], [2.227, 4.734, 7.893], [4.396, 10.96, 11.636], [3.322, 3.973, 4.632], [6.758, 5.789, 15.265], [10.411, 2.149, 8.618], [2.479, 7.391, 13.645], [12.794, 1.996, 12.036], [7.23, 3.379, 9.292], [12.988, 6.396, 6.481], [4.933, 7.011, 4.232], [1.969, 7.793, 10.798], [5.977, 13.823, 8.563], [0.937, 9.347, 2.864], [1.71, 14.304, 0.374], [3.745, 11.228, 5.352], [10.088, 13.121, 12.878], [5.267, 8.75, 8.294], [6.131, 6.0, 6.576], [0.032, 6.774, 5.105], [12.072, 14.6, 4.725], [6.128, 0.848, 3.249], [6.919, 1.767, 14.065], [0.751, 4.509, 10.385], [4.099, 15.043, 4.837], [11.967, 3.648, 5.472], [10.053, 2.011, 12.931], [3.744, 9.608, 14.969], [12.57, 8.761, 2.854], [12.795, 6.009, 11.243], [1.384, 3.583, 0.568], [14.222, 11.249, 6.343], [13.787, 5.876, 2.492], [10.379, 1.387, 4.287], [7.729, 5.36, 11.211], [10.647, 10.985, 2.643], [14.636, 10.188, 8.854], [0.934, 2.476, 5.448], [4.579, 6.862, 10.328], [13.512, 13.697, 0.678], [7.982, 10.619, 8.968], [10.099, 5.759, 8.299], [7.12, 11.909, 12.018], [5.943, 9.463, 3.445], [3.956, 0.466, 15.092], [3.085, 13.618, 11.995], [7.874, 9.652, 14.84], [1.47, 7.396, 7.468], [9.139, 0.478, 6.761], [11.158, 8.163, 9.14], [13.837, 4.268, 13.19], [1.597, 13.763, 8.445], [3.763, 11.011, 8.916], [13.07, 10.255, 11.956], [3.951, 4.194, 12.215], [10.301, 12.24, 8.714], [6.027, 1.042, 7.416], [9.806, 15.316, 11.03], [3.45, 1.689, 8.518], [1.465, 10.839, 0.594]]}}, "run_times": ["melt and quench on a learned NEP in LAMMPS, and an anneal on PET-MAD-S 1.6, 6 runs (100 atoms): 631 to 762 s each on 4 vCPUs (AMD EPYC, Intel Xeon).", "r²SCAN+rVV10 relaxation in VASP, 6 runs (100 atoms): 1,073 to 3,119 s each on 16 vCPUs (AMD EPYC, Intel Xeon).", "r²SCAN response to a field in VASP, 3 runs (100 atoms): 1,864 to 11,596 s each on 16 vCPUs (AMD EPYC, Intel Xeon).", "r²SCAN+rVV10 force constants in VASP, 3 runs (100 atoms): 882 to 996 s each on 16 vCPUs (AMD EPYC).", "r²SCAN+rVV10 elastic constants in VASP, 6 runs (100 atoms): 1,196 to 1,929 s each on 16 vCPUs (AMD EPYC, Intel Xeon).", "HSE06 levels in VASP, 4 runs (100 atoms): 201 to 364 s each on 16 vCPUs (AMD EPYC, Intel Xeon).", "r²SCAN optical spectrum in VASP, 4 runs (100 atoms): 450 to 952 s each on 16 vCPUs (AMD EPYC, Intel Xeon).", "r²SCAN response to a field in VASP, with no result: 151 s on 16 vCPUs (AMD EPYC)."]}